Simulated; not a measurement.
{"formula": "Tl2BaMo2O8", "space_group": "R-3m", "property": "refractive index and optical absorption", "method": {"name": "r²SCAN by independent particles, moved to HSE06's gap, without excitons, local fields, phonons or spin–orbit coupling", "program": "dft", "known_error": "In our tests on 54 crystals with direct gaps over 1.2 eV, it missed the refractive index measured below the gap by 3% on average, while Abbe numbers were about a quarter too high, and absorption near the edge was often only half the measured."}, "notes": ["If p, d or f levels of Tl form a band edge, spin–orbit coupling mixes them, which can shrink the spread between polarisations.", "The onsets share the error of HSE06's gap. In our tests on 35 oxides of early transition metals to which it gave over 4 eV, HSE06's gap was always wider than the measured one, mostly an edge of absorption, by 1.0 eV on average.", "Coordinates of k are in the reciprocal axes of the conventional cell.", "The remaining notes are on the crystal's structure and ground state.", "In a wide-gap oxide of Ti, V, Nb, Ta, Mo or W, the gap in r²SCAN is typically 0 to 15% below the measured edge of absorption, by our tests."], "caution": "Some of these results are doubtful; see the notes after them.", "structure": {"cell": {"a": 6.061, "c": 22.039}, "sites": [["Tl", "6c", 0, 0, 0.1944], ["Ba", "3a", 0, 0, 0], ["Mo", "6c", 0, 0, 0.4018], ["O", "6c", 0, 0, 0.322], ["O", "18h", 0.1602, 0.8398, 0.5727]], "relaxed_in": "r²SCAN", "starting_structure": "a calculated one from the Materials Cloud three-dimensional crystals database, as copied in the data set Massive Atomic Diversity"}, "values": {"refractive_index_at_long_wavelengths": 2.06, "electronic_permittivity": 4.24, "refractive_index_at_589_nm": 2.12, "refractive_index_at_589_nm_by_polarisation": {"across c": 2.12, "along c": 2.11}, "birefringence_at_long_wavelengths": 0.01, "birefringence_at_589_nm": 0.016, "abbe_number": 25, "onset_of_direct_absorption_at_1_per_μm_eV": 4.71, "onset_above_band_gap_eV": 0.05, "onset_of_direct_absorption_at_10_per_μm_eV": 4.84, "direct_absorption_at_589_nm_per_μm": 0, "efficiency_of_an_ideal_solar_cell_0.5_μm_thick_by_direct_absorption_percent": 0.0}, "ground_state": {"method": "r²SCAN", "program": "dft", "energy_above_hull_meV_per_atom": 12, "magnetic_order": "none"}, "notes_on_the_results": {"notes": ["Every transition is moved up by 0.73 eV, which makes the least direct gap 4.71 eV, as in HSE06. The band gap in HSE06 is 4.67 eV, and without phonons nothing is absorbed between the two.", "The transition across r²SCAN's least direct gap, at the zone-boundary point k = (0.5, 0, 0.5), is allowed: its Kane energy 2|p|²/m is 1.61 eV, as a mean over polarisations (2.4 across c and 0.00 along c).", "Some polarisation reaches 1 per μm at 4.71 eV, and at 4.91 eV all of them do, a spread of 0.20 eV. By axis, it is first reached at 4.71 eV across c and 4.91 eV along c.", "Up to 12 eV, the mean ε₂, smoothed, has 6 peaks, of which the lowest in energy and the most prominent are 2.5 at 5.1 eV, 7.6 at 6.1 eV, 6.6 at 8.1 eV and 6.4 at 8.9 eV.", "Spin–orbit coupling, which is left out, narrows the least direct gap by 0.14 eV, and may move the onsets by as much."]}, "run_times": {"this_property": ["HSE06 single point with band energies (13 atoms, 25 k-points, bands at 5 k-points): 16 s on 16 vCPUs (AMD EPYC).", "r²SCAN single point with independent-particle optics, 2 runs (13 atoms, 108 k-points): 13 s (1 k-point for the optics, 41 empty bands) and 13 min (62 empty bands) on 4 vCPUs (AMD EPYC).", "Together these used 57 vCPU-minutes."]}}